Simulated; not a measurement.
{"formula": "HoZn", "space_group": "Pm-3m", "property": "optical response and colour of a metal", "method": {"name": "r²SCAN", "program": "our DFT code", "known_error": "In our tests on 21 metals, its reflectance near 633 nm missed the measured one by 4 percentage points in the median, but by 19 to 28 in copper, TiN and AuAl₂, and in an earlier test by 38 in VN."}, "notes": ["The spectrum is that of independent particles, without local fields or spin–orbit coupling. The free electrons' damping isn't calculated, but taken as 0.1 eV. The transitions between bands are smeared by 0.1 eV, and their lifetimes, which would smooth peaks and dips, are left out.", "A reflectance is a flat surface's at normal incidence, and the colour is that of its mirror reflection in daylight. They and ε are means over polarisations. The film is free-standing and has that mean ε, and the sunlight is AM1.5G. The sphere is far smaller than the wavelength, and a value for a range is a mean over photon energy.", "The 4f electrons of Ho are held in the core, so every transition from or to them is missing.", "The lowest plasmon is taken as the first energy at which ε₁ rises through zero with an ε₂ under 2, or under 5 if that zero is sharp. The strongest peak of energy loss can lie far higher. Over 8 eV ε₁ often grazes zero, so the plasmon can be many eV wide, and another zero could have counted. Its energy hasn't been tested against measurement.", "The remaining notes are on the crystal's structure and ground state.", "Ho is calculated as trivalent, with its 4f electrons held in the core, so their moment and levels are left out. Its PAW file is pslibrary's, regenerated with an added f projector that was set by agreement with VASP."], "values": {"unscreened_plasma_energy_of_free_electrons_eV": 4.47, "lowest_plasmon_eV": 13.09, "interband_onset_eV": null, "reflectance_percent": {"450 nm": 49, "550 nm": 51, "633 nm": 50, "650 nm": 50}, "permittivity_at_633_nm": {"ε1": 3.2, "ε2": 19}, "interband_ε2": {"0.5 eV": 13, "0.75 eV": 13, "1 eV": 13, "1.25 eV": 18, "1.5 eV": 19, "2 eV": 19, "3 eV": 14, "5 eV": 5.5}, "colour_CIELAB": {"L*": 76, "a*": 0, "b*": 2, "C*": 2}, "sunlight_absorbed_by_an_opaque_piece_percent": 47, "daylight_through_a_10_nm_film_percent": 25, "absorption_of_a_small_sphere_in_water_um2_per_um3": {"400 to 700 nm": 15, "700 to 1350 nm": 6.5}, "mean_interband_ε2_from_800_to_2500_nm": 16}, "structure": {"cell": {"a": 3.526}, "sites": [["Ho", "1a", 0, 0, 0], ["Zn", "1b", 0.5, 0.5, 0.5]], "relaxed_in": "r²SCAN", "starting_structure": "a measured one from the Crystallography Open Database"}, "ground_state": {"method": "r²SCAN", "program": "our DFT code", "energy_above_hull_meV_per_atom": 0, "magnetic_order_without_4f_moments": "none"}, "notes_on_the_results": {"notes": ["The mean ε₁ first rises through zero at 0.98 eV, but with an ε₂ of 15 that is too damped to count as a plasmon. The lowest zero that is sharp, or has little loss, is the plasmon at 13.09 eV.", "Up to 8 eV, the mean ε₂ of the transitions between bands has local peaks of 21 at 1.6 eV and 6.8 at 7.0 eV. It is already over 1 at 0.3 eV, the lowest energy that is looked at, so no onset is given. A clear window, in which it stays under 1 just above the plasmon, is looked for only where the plasmon lies under 5 eV.", "The absorption of a small sphere of it in water has no strong, clear peak between 0.5 and 5 eV, but rises to 96 μm² per μm³ by 5 eV. The sphere's plasmon needs ε₁ near −3.5 and a small ε₂."]}, "run_times": {"this_property": ["Our DFT code, r²SCAN single point with independent-particle optics (2 atoms, 1,372 k-points, 19 empty bands): 15 s on 4 vCPUs (AMD EPYC)."]}}